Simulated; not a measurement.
{"material": "amorphous Ga₂O₃ on monolayer MoTe₂", "family": "amorphous insulators on monolayer channels", "design": {"channel": "MoTe2", "host": "Ga", "guest": null, "share": 0.2, "nitrogen": 0}, "what": "one periodic stack of amorphous Ga₂O₃ and monolayer MoTe₂, with two interfaces", "formula": "Ga68Mo12H8O106Te24", "method": "A stack is periodic, with one perfect trigonal prismatic sheet of 12 formula units between the two faces of a film of the insulator. The film was melted and quenched alone by the learned potential PET-MAD, with every mass set to 25 u, and four hydrogens on each face, which extra anions balance (two H₂O in an oxide). Restraints kept it within 21 Å, the anions apart, and each hydrogen on an anion near its face. That potential, with D3's dispersion, laid the sheet on the film and set the stack's height. Then r²SCAN+rVV10 relaxed its atoms for up to about eight steps at Γ, and r²SCAN at one other k-point lined up the sheet and the film's middle by the potentials at their atoms. The insulator's edges are medians over 6 cells of the glass alone, which PET-MAD quenched and r²SCAN relaxed. They are from PBE0 with 1/ε∞ of exact exchange, in one snapshot of PET-MAD's zero-point and 300 K vibrations. The sheet is cut from the 2H crystal, as r²SCAN+rVV10 relaxes that. Its edges are the free sheet's in HSE06, each moved as spin–orbit coupling moves r²SCAN's. The code is our DFT code, but for the crystal, the spin–orbit shifts and the glass's ε∞, which are VASP's.", "check_against_measurements": {"summary": "This method failed its check, against 20 barriers for holes by photoemission on MoS₂ and WS₂ of one or more layers. A change of insulator was 1.31 eV off (root mean square), where 0.5 was allowed and predicting no change gives 1.28. The values were 1.0 eV off, and the worst, one each of TiO₂ and ZnO, 2.5 eV. Three changes of channel on silica were 0.95 eV off, against 0.57. Six conduction edges by internal photoemission were from 0.4 eV too low to 1.4 eV too high. These figures are from before hydrogen was tethered to the anions in the melt. The channel's gap, which the barrier for electrons subtracts, is unchecked, as are the density, the permittivity and the bonds.", "properties": {}}, "caveats": ["The barriers rest on the dipoles of the film's faces, which the potential and the assumed amount of hydrogen set, and the standard errors leave that out. The potential feels no long-range field, and nothing keeps a film unpolarised. So a stack's barriers are for the film's middle, between faces whose own can differ by 2 eV. An insulator that is grown on a sheet may meet it quite differently, and its screening of the sheet's gap isn't included.", "A stack has a gap if r²SCAN gives it over 0.3 eV at its one k-point. The others are averaged in, and the mean is unsound if they are the majority.", "By our own rule, a cell is partly crystallised if its cations' strongest Bragg peak is over half a perfect crystal's. Glassy ones have 0.15 to 0.4 of it, and some lie between.", "The hybrid's gaps of these glasses can miss those of real films by about 2 eV either way. Silica's is 9.9 eV against a measured 8.9 (Afanas'ev and Stesmans, 2000).", "The quick quench leaves defects in some films, such as molecules of water, or silicon with under four anions."], "this_stack": {"electron_barrier_ev": 0.17, "hole_barrier_ev": 3.142, "r2scan_gap_at_one_k_point_ev": 1.504}, "mean_of_all_stacks": {"electron_barrier_ev": -0.324, "hole_barrier_ev": 3.636, "percent_with_a_gap": 93.333}, "partly_crystallised": false, "strongest_bragg_peak_of_the_cations": 0.199, "closest_pair_across_without_hydrogen": {"atoms": "Te–O", "angstrom": 3.05}, "hydrogens_on_no_anion": 0, "quench_ps": 15.3, "structure_from_learned_potential": {"lattice_angstrom": [[12.271, 0.0, 0.0], [-6.135, 10.627, 0.0], [0.0, 0.0, 27.462]], "sites_fractional": [["Mo", 0.1681, 0.6333, 0.0758], ["Te", 0.8356, 0.3017, 0.0083], ["Te", 0.8357, 0.303, 0.1387], ["Mo", 0.3366, 0.9679, 0.075], ["Te", 0.0042, 0.6349, 0.0091], ["Te", 0.0006, 0.6348, 0.14], ["Mo", 0.1708, 0.134, 0.0724], ["Te", 0.8367, 0.8007, 0.0079], ["Te", 0.8355, 0.8009, 0.1391], ["Mo", 0.3359, 0.4678, 0.074], ["Te", 0.0024, 0.1343, 0.0079], ["Te", 0.0038, 0.1316, 0.1368], ["Mo", 0.503, 0.8005, 0.0761], ["Te", 0.1692, 0.4689, 0.0089], ["Te", 0.169, 0.4663, 0.14], ["Mo", 0.5017, 0.3002, 0.0737], ["Te", 0.1713, 0.9666, 0.0081], ["Te", 0.1693, 0.9687, 0.1394], ["Mo", 0.6691, 0.6346, 0.0739], ["Te", 0.3363, 0.3019, 0.0074], ["Te", 0.3351, 0.3, 0.1387], ["Mo", 0.8356, 0.9664, 0.0734], ["Te", 0.5022, 0.6353, 0.009], ["Te", 0.5027, 0.6329, 0.1403], ["Mo", 0.6687, 0.1357, 0.0743], ["Te", 0.3351, 0.7979, 0.0116], ["Te", 0.3357, 0.8012, 0.1411], ["Mo", 0.8357, 0.4689, 0.0737], ["Te", 0.5009, 0.1328, 0.0084], ["Te", 0.5031, 0.1356, 0.14], ["Mo", 0.003, 0.8017, 0.0739], ["Te", 0.6684, 0.4676, 0.0083], ["Te", 0.6683, 0.4671, 0.1391], ["Mo", 0.0023, 0.301, 0.0735], ["Te", 0.6673, 0.9674, 0.01], ["Te", 0.6718, 0.9702, 0.1403], ["Ga", 0.7755, 0.9085, 0.6174], ["O", 0.644, 0.6894, 0.4903], ["O", 0.8269, 0.144, 0.4954], ["Ga", 0.2399, 0.8973, 0.8779], ["O", 0.2243, 0.3728, 0.5277], ["O", 0.9974, 0.5313, 0.845], ["O", 0.2943, 0.061, 0.8574], ["O", 0.8743, 0.6425, 0.802], ["O", 0.0347, 0.7603, 0.6011], ["O", 0.3841, 0.8681, 0.7188], ["Ga", 0.7584, 0.3528, 0.5586], ["O", 0.0331, 0.2442, 0.3131], ["Ga", 0.4331, 0.0396, 0.4358], ["O", 0.8542, 0.3431, 0.2954], ["Ga", 0.0003, 0.9133, 0.8835], ["O", 0.6646, 0.2616, 0.5064], ["O", 0.5894, 0.9735, 0.3513], ["O", 0.3986, 0.1126, 0.3848], ["Ga", 0.1871, 0.2167, 0.5643], ["O", 0.2954, 0.8341, 0.573], ["Ga", 0.0211, 0.2109, 0.3789], ["O", 0.0535, 0.0809, 0.3747], ["O", 0.3928, 0.4778, 0.4644], ["O", 0.2783, 0.2759, 0.6238], ["Ga", 0.338, 0.6912, 0.6879], ["O", 0.0869, 0.072, 0.9031], ["O", 0.0927, 0.301, 0.4357], ["O", 0.5223, 0.0409, 0.6389], ["Ga", 0.4043, 0.0259, 0.6891], ["O", 0.8051, 0.6216, 0.6946], ["O", 0.5645, 0.5371, 0.3768], ["Ga", 0.104, 0.9275, 0.7485], ["Ga", 0.915, 0.1222, 0.2723], ["Ga", 0.2096, 0.1541, 0.859], ["O", 0.6569, 0.3197, 0.6139], ["Ga", 0.221, 0.0282, 0.4865], ["Ga", 0.9221, 0.6246, 0.7375], ["Ga", 0.2202, 0.5522, 0.3236], ["Ga", 0.0239, 0.7123, 0.8377], ["O", 0.8172, 0.5236, 0.3499], ["O", 0.4763, 0.5503, 0.5665], ["O", 0.8493, 0.5079, 0.5301], ["Ga", 0.514, 0.9656, 0.7669], ["Ga", 0.1871, 0.7989, 0.626], ["Ga", 0.6905, 0.9204, 0.3113], ["O", 0.1841, 0.2135, 0.7983], ["O", 0.7001, 0.2826, 0.3655], ["O", 0.8746, 0.8763, 0.4509], ["Ga", 0.6602, 0.6447, 0.5561], ["Ga", 0.4787, 0.8023, 0.4504], ["O", 0.1347, 0.0674, 0.7094], ["O", 0.1267, 0.3002, 0.6962], ["O", 0.082, 0.7615, 0.735], ["O", 0.9065, 0.8742, 0.6274], ["O", 0.9237, 0.6597, 0.4424], ["O", 0.3439, 0.4983, 0.3356], ["O", 0.0359, 0.8913, 0.8166], ["O", 0.788, 0.9587, 0.3678], ["O", 0.1595, 0.9712, 0.4251], ["Ga", 0.5466, 0.5893, 0.4384], ["O", 0.7203, 0.828, 0.6816], ["O", 0.8639, 0.9557, 0.2674], ["Ga", 0.946, 0.2231, 0.6699], ["O", 0.6149, 0.1103, 0.4392], ["Ga", 0.8548, 0.7894, 0.7996], ["O", 0.0783, 0.9053, 0.5169], ["Ga", 0.9685, 0.5348, 0.4822], ["O", 0.2605, 0.1134, 0.3131], ["Ga", 0.2439, 0.3142, 0.4623], ["Ga", 0.2372, 0.1098, 0.6518], ["Ga", 0.677, 0.1829, 0.6342], ["O", 0.641, 0.7624, 0.5932], ["O", 0.8317, 0.8238, 0.8699], ["O", 0.6068, 0.877, 0.8904], ["Ga", 0.0953, 0.3983, 0.5642], ["O", 0.1621, 0.5058, 0.2619], ["O", 0.3847, 0.7024, 0.5003], ["Ga", 0.6434, 0.8289, 0.7369], ["O", 0.9248, 0.8539, 0.7385], ["O", 0.8655, 0.1923, 0.3993], ["O", 0.4956, 0.0273, 0.828], ["O", 0.5687, 0.9627, 0.5412], ["O", 0.0229, 0.3795, 0.6307], ["O", 0.3508, 0.7121, 0.3347], ["O", 0.4529, 0.8036, 0.8104], ["O", 0.3657, 0.5074, 0.8125], ["O", 0.8386, 0.0626, 0.8359], ["O", 0.4013, 0.1768, 0.6757], ["O", 0.1928, 0.771, 0.8276], ["Ga", 0.4347, 0.1516, 0.3191], ["O", 0.7139, 0.5677, 0.6018], ["Ga", 0.8837, 0.6257, 0.5791], ["O", 0.0364, 0.2223, 0.5705], ["Ga", 0.4646, 0.9129, 0.5921], ["O", 0.2875, 0.273, 0.3996], ["O", 0.6673, 0.9866, 0.7522], ["O", 0.6608, 0.376, 0.7118], ["Ga", 0.4137, 0.8772, 0.3515], ["O", 0.3957, 0.8752, 0.419], ["O", 0.8891, 0.5129, 0.6265], ["O", 0.3744, 0.0444, 0.4943], ["O", 0.5143, 0.1121, 0.742], ["Ga", 0.4812, 0.6647, 0.3419], ["Ga", 0.4666, 0.8893, 0.8665], ["Ga", 0.2425, 0.6979, 0.5302], ["O", 0.2328, 0.5635, 0.5651], ["O", 0.065, 0.8038, 0.8982], ["Ga", 0.6876, 0.2964, 0.4395], ["O", 0.3411, 0.3161, 0.8695], ["O", 0.9971, 0.4041, 0.5128], ["O", 0.5921, 0.7587, 0.2962], ["O", 0.6508, 0.9199, 0.4564], ["Ga", 0.0145, 0.3783, 0.2826], ["O", 0.8508, 0.7358, 0.5393], ["O", 0.3561, 0.8788, 0.9113], ["O", 0.934, 0.4846, 0.7225], ["O", 0.4431, 0.7812, 0.6324], ["Ga", 0.6398, 0.4192, 0.3654], ["O", 0.3471, 0.9481, 0.3114], ["O", 0.0568, 0.4684, 0.3514], ["Ga", 0.4852, 0.2934, 0.723], ["Ga", 0.7778, 0.3275, 0.7337], ["Ga", 0.726, 0.4692, 0.6523], ["Ga", 0.6972, 0.195, 0.3045], ["O", 0.8237, 0.9568, 0.5478], ["Ga", 0.8414, 0.7825, 0.6824], ["O", 0.6261, 0.4, 0.4308], ["O", 0.8405, 0.0785, 0.6302], ["O", 0.927, 0.1381, 0.7333], ["Ga", 0.4034, 0.3958, 0.3594], ["Ga", 0.0189, 0.5115, 0.6604], ["Ga", 0.2229, 0.0994, 0.3824], ["Ga", 0.71, 0.0385, 0.4042], ["Ga", 0.8927, 0.6736, 0.3796], ["Ga", 0.2367, 0.7883, 0.7602], ["Ga", 0.4762, 0.6557, 0.6153], ["Ga", 0.8135, 0.1272, 0.7808], ["O", 0.4944, 0.3336, 0.3266], ["O", 0.2449, 0.6382, 0.7501], ["O", 0.9154, 0.8078, 0.3492], ["O", 0.1474, 0.0581, 0.5936], ["O", 0.508, 0.7036, 0.4077], ["Ga", 0.9417, 0.2876, 0.4611], ["O", 0.1735, 0.6608, 0.6588], ["O", 0.7699, 0.2079, 0.577], ["O", 0.4823, 0.7058, 0.7272], ["O", 0.1144, 0.6769, 0.4933], ["Ga", 0.3554, 0.5389, 0.5231], ["O", 0.97, 0.2546, 0.2264], ["O", 0.5529, 0.1639, 0.2769], ["Ga", 0.6584, 0.1072, 0.5089], ["O", 0.3898, 0.3778, 0.7238], ["Ga", 0.9146, 0.9284, 0.3868], ["Ga", 0.3532, 0.3607, 0.7945], ["Ga", 0.4032, 0.0996, 0.8002], ["O", 0.8018, 0.2687, 0.7897], ["Ga", 0.8818, 0.41, 0.3613], ["O", 0.3478, 0.5493, 0.6576], ["O", 0.7949, 0.2374, 0.6833], ["Ga", 0.3832, 0.6423, 0.7828], ["Ga", 0.749, 0.8716, 0.4912], ["Ga", 0.8675, 0.1258, 0.5614], ["Ga", 0.9464, 0.7904, 0.4812], ["Ga", 0.2908, 0.3847, 0.6726], ["O", 0.2467, 0.9483, 0.6575], ["Ga", 0.74, 0.9005, 0.8481], ["O", 0.2705, 0.9715, 0.763], ["O", 0.2228, 0.1781, 0.5011], ["O", 0.7501, 0.0816, 0.2819], ["O", 0.7038, 0.7926, 0.7936], ["O", 0.4468, 0.2676, 0.7897], ["Ga", 0.0202, 0.898, 0.5793], ["O", 0.8797, 0.4018, 0.4342], ["Ga", 0.092, 0.1751, 0.741], ["H", 0.3626, 0.9347, 0.2781], ["H", 0.9104, 0.9202, 0.2826], ["H", 0.2404, 0.1701, 0.2965], ["H", 0.054, 0.282, 0.2146], ["H", 0.6411, 0.921, 0.921], ["H", 0.9261, 0.4551, 0.8314], ["H", 0.0725, 0.5326, 0.8334], ["H", 0.4146, 0.3142, 0.8807]]}, "structure_after_r2scan": {"lattice_angstrom": [[12.271, 0.0, 0.0], [-6.135, 10.627, 0.0], [0.0, 0.0, 27.462]], "sites_fractional": [["Mo", 0.1492, 0.5746, 0.0724], ["Te", 0.8146, 0.2331, 0.005], ["Te", 0.8126, 0.2342, 0.1382], ["Mo", 0.3248, 0.8999, 0.0725], ["Te", 0.9835, 0.5682, 0.0052], ["Te", 0.9818, 0.5658, 0.1392], ["Mo", 0.1492, 0.0747, 0.0723], ["Te", 0.817, 0.7345, 0.006], ["Te", 0.8166, 0.7321, 0.14], ["Mo", 0.3256, 0.3998, 0.0717], ["Te", 0.9795, 0.0648, 0.0064], ["Te", 0.9831, 0.0675, 0.1392], ["Mo", 0.4734, 0.7233, 0.0736], ["Te", 0.1492, 0.3997, 0.0093], ["Te", 0.152, 0.4009, 0.1329], ["Mo", 0.4748, 0.2251, 0.0724], ["Te", 0.1514, 0.9015, 0.0101], ["Te", 0.1503, 0.9007, 0.1351], ["Mo", 0.6496, 0.5744, 0.0726], ["Te", 0.3157, 0.2321, 0.005], ["Te", 0.3161, 0.2333, 0.1391], ["Mo", 0.8232, 0.8988, 0.0738], ["Te", 0.4837, 0.5676, 0.0054], ["Te", 0.4827, 0.5648, 0.1399], ["Mo", 0.6476, 0.0747, 0.0724], ["Te", 0.3166, 0.7321, 0.0061], ["Te", 0.3147, 0.7326, 0.1401], ["Mo", 0.8225, 0.401, 0.0715], ["Te", 0.482, 0.0663, 0.0052], ["Te", 0.4823, 0.0667, 0.1398], ["Mo", 0.9761, 0.7266, 0.0725], ["Te", 0.6479, 0.4002, 0.0093], ["Te", 0.6491, 0.3996, 0.1352], ["Mo", 0.9733, 0.2256, 0.0722], ["Te", 0.6487, 0.8987, 0.0125], ["Te", 0.6482, 0.9003, 0.1362], ["Ga", 0.7808, 0.9259, 0.6177], ["O", 0.6494, 0.706, 0.4905], ["O", 0.8326, 0.1604, 0.4959], ["Ga", 0.2322, 0.8986, 0.8748], ["O", 0.2298, 0.388, 0.5283], ["O", 0.9781, 0.511, 0.8422], ["O", 0.2924, 0.0662, 0.8574], ["O", 0.8832, 0.6628, 0.8017], ["O", 0.0387, 0.7751, 0.6022], ["O", 0.3867, 0.8809, 0.7182], ["Ga", 0.7619, 0.3667, 0.5588], ["O", 0.0378, 0.2571, 0.3132], ["Ga", 0.4386, 0.0549, 0.4358], ["O", 0.8639, 0.3589, 0.2945], ["Ga", 0.0035, 0.9252, 0.8827], ["O", 0.6712, 0.2767, 0.506], ["O", 0.5941, 0.9841, 0.352], ["O", 0.4044, 0.1292, 0.3852], ["Ga", 0.1933, 0.2327, 0.565], ["O", 0.3001, 0.8499, 0.5737], ["Ga", 0.0273, 0.2275, 0.379], ["O", 0.0601, 0.0975, 0.3749], ["O", 0.3976, 0.494, 0.4647], ["O", 0.2845, 0.2917, 0.6245], ["Ga", 0.3446, 0.7066, 0.6876], ["O", 0.0935, 0.0814, 0.9049], ["O", 0.0981, 0.3154, 0.4364], ["O", 0.529, 0.0558, 0.64], ["Ga", 0.4103, 0.0406, 0.6897], ["O", 0.8032, 0.633, 0.6934], ["O", 0.5708, 0.5523, 0.3776], ["Ga", 0.1094, 0.9427, 0.7495], ["Ga", 0.9212, 0.1332, 0.2722], ["Ga", 0.2093, 0.1616, 0.8584], ["O", 0.6615, 0.3332, 0.6144], ["Ga", 0.2262, 0.0438, 0.4868], ["Ga", 0.9273, 0.649, 0.7359], ["Ga", 0.2241, 0.5647, 0.3245], ["Ga", 0.0139, 0.6882, 0.8414], ["O", 0.8247, 0.5394, 0.3499], ["O", 0.4814, 0.5667, 0.5661], ["O", 0.854, 0.5221, 0.5305], ["Ga", 0.5138, 0.9759, 0.7685], ["Ga", 0.1914, 0.8137, 0.6269], ["Ga", 0.6987, 0.934, 0.3121], ["O", 0.1877, 0.2292, 0.7988], ["O", 0.7091, 0.2987, 0.3649], ["O", 0.8821, 0.8943, 0.4524], ["Ga", 0.6654, 0.6598, 0.5559], ["Ga", 0.4837, 0.8183, 0.4505], ["O", 0.1393, 0.0813, 0.7101], ["O", 0.1312, 0.3125, 0.6964], ["O", 0.0897, 0.7788, 0.7304], ["O", 0.9108, 0.89, 0.6269], ["O", 0.9291, 0.6749, 0.443], ["O", 0.3493, 0.5121, 0.3363], ["O", 0.0385, 0.9368, 0.814], ["O", 0.7928, 0.9714, 0.3697], ["O", 0.164, 0.987, 0.4254], ["Ga", 0.5514, 0.6058, 0.4387], ["O", 0.7288, 0.8508, 0.6824], ["O", 0.8639, 0.965, 0.2705], ["Ga", 0.9519, 0.239, 0.6711], ["O", 0.6205, 0.1256, 0.4387], ["Ga", 0.8653, 0.8128, 0.8002], ["O", 0.0848, 0.9203, 0.5176], ["Ga", 0.9731, 0.5488, 0.4827], ["O", 0.2681, 0.1304, 0.314], ["Ga", 0.2496, 0.3298, 0.4629], ["Ga", 0.2424, 0.1245, 0.6526], ["Ga", 0.6835, 0.1981, 0.6352], ["O", 0.6478, 0.776, 0.5947], ["O", 0.8344, 0.8381, 0.8712], ["O", 0.6056, 0.8864, 0.8898], ["Ga", 0.1003, 0.4138, 0.565], ["O", 0.1687, 0.5203, 0.2625], ["O", 0.3889, 0.7182, 0.5003], ["Ga", 0.6504, 0.8488, 0.7376], ["O", 0.9286, 0.8548, 0.7367], ["O", 0.871, 0.2066, 0.3997], ["O", 0.5008, 0.0413, 0.8302], ["O", 0.5724, 0.9785, 0.5416], ["O", 0.0282, 0.3956, 0.632], ["O", 0.3552, 0.7255, 0.335], ["O", 0.4496, 0.8176, 0.8101], ["O", 0.3738, 0.5232, 0.8123], ["O", 0.8374, 0.08, 0.8381], ["O", 0.406, 0.1913, 0.677], ["O", 0.1813, 0.7686, 0.8252], ["Ga", 0.4411, 0.1662, 0.3195], ["O", 0.717, 0.58, 0.6009], ["Ga", 0.8883, 0.6404, 0.5794], ["O", 0.0422, 0.2381, 0.5714], ["Ga", 0.4691, 0.929, 0.5927], ["O", 0.2946, 0.289, 0.4006], ["O", 0.6704, 0.0052, 0.7531], ["O", 0.664, 0.389, 0.7123], ["Ga", 0.4193, 0.8906, 0.3517], ["O", 0.4004, 0.8903, 0.4192], ["O", 0.8934, 0.5276, 0.6269], ["O", 0.38, 0.0601, 0.4943], ["O", 0.5167, 0.124, 0.7436], ["Ga", 0.4855, 0.679, 0.342], ["Ga", 0.4664, 0.9007, 0.868], ["Ga", 0.2481, 0.7146, 0.5309], ["O", 0.2376, 0.579, 0.5653], ["O", 0.0558, 0.8042, 0.8929], ["Ga", 0.6953, 0.3113, 0.439], ["O", 0.3406, 0.325, 0.8689], ["O", 0.0029, 0.419, 0.5131], ["O", 0.5998, 0.7719, 0.2975], ["O", 0.6556, 0.9361, 0.4573], ["Ga", 0.0218, 0.3887, 0.2798], ["O", 0.856, 0.7509, 0.5395], ["O", 0.3428, 0.8739, 0.9092], ["O", 0.9382, 0.5056, 0.7229], ["O", 0.4488, 0.796, 0.632], ["Ga", 0.6471, 0.4341, 0.365], ["O", 0.3509, 0.9622, 0.313], ["O", 0.0636, 0.4819, 0.3534], ["Ga", 0.4891, 0.3066, 0.7246], ["Ga", 0.7855, 0.3482, 0.734], ["Ga", 0.7288, 0.4829, 0.6522], ["Ga", 0.7064, 0.2121, 0.3034], ["O", 0.8261, 0.9731, 0.5485], ["Ga", 0.8415, 0.7947, 0.6808], ["O", 0.6339, 0.4149, 0.4304], ["O", 0.8471, 0.0962, 0.631], ["O", 0.9311, 0.1548, 0.7351], ["Ga", 0.4102, 0.4111, 0.3599], ["Ga", 0.0235, 0.5278, 0.6613], ["Ga", 0.2288, 0.1161, 0.3829], ["Ga", 0.7152, 0.0525, 0.4041], ["Ga", 0.8968, 0.688, 0.3804], ["Ga", 0.2365, 0.7968, 0.759], ["Ga", 0.4822, 0.6704, 0.6156], ["Ga", 0.8162, 0.1437, 0.7823], ["O", 0.501, 0.3484, 0.3273], ["O", 0.2501, 0.6492, 0.7486], ["O", 0.9197, 0.8229, 0.3505], ["O", 0.1524, 0.0739, 0.5943], ["O", 0.5122, 0.7189, 0.408], ["Ga", 0.9474, 0.303, 0.4611], ["O", 0.1794, 0.6747, 0.658], ["O", 0.7745, 0.2227, 0.5777], ["O", 0.4901, 0.7235, 0.7277], ["O", 0.1175, 0.6914, 0.4951], ["Ga", 0.3596, 0.5548, 0.5233], ["O", 0.9759, 0.2624, 0.2263], ["O", 0.5595, 0.178, 0.2779], ["Ga", 0.6635, 0.1213, 0.5085], ["O", 0.3947, 0.392, 0.7248], ["Ga", 0.9221, 0.9453, 0.388], ["Ga", 0.357, 0.3734, 0.7962], ["Ga", 0.4062, 0.1108, 0.8022], ["O", 0.8149, 0.2933, 0.7904], ["Ga", 0.8904, 0.4256, 0.3604], ["O", 0.3548, 0.5643, 0.6582], ["O", 0.801, 0.2547, 0.6846], ["Ga", 0.3884, 0.6572, 0.7826], ["Ga", 0.7542, 0.8877, 0.4915], ["Ga", 0.8734, 0.143, 0.5619], ["Ga", 0.9525, 0.806, 0.4818], ["Ga", 0.2963, 0.3994, 0.6737], ["O", 0.2537, 0.965, 0.6571], ["Ga", 0.745, 0.9166, 0.8505], ["O", 0.2736, 0.98, 0.7653], ["O", 0.2276, 0.193, 0.5016], ["O", 0.7584, 0.0971, 0.284], ["O", 0.7142, 0.8158, 0.7936], ["O", 0.4486, 0.2782, 0.7906], ["Ga", 0.0267, 0.9137, 0.58], ["O", 0.8863, 0.4172, 0.4344], ["Ga", 0.0952, 0.1879, 0.7421], ["H", 0.351, 0.9386, 0.2795], ["H", 0.9088, 0.9258, 0.2842], ["H", 0.2426, 0.179, 0.2945], ["H", 0.0535, 0.2862, 0.2088], ["H", 0.6241, 0.8949, 0.9248], ["H", 0.9111, 0.4333, 0.8246], ["H", 0.0558, 0.5097, 0.8378], ["H", 0.4134, 0.3302, 0.8845]]}, "definitions": "The barrier for holes is the channel's valence edge less the insulator's, and that for electrons is the insulator's conduction edge less the channel's. By our own rule, the glass's valence edge passes over one filled level for every 20 anions, which in oxides usually puts it 0.2 to 0.7 eV under the highest, and with nitrogen can put it further. Its conduction edge passes over up to as many empty levels that are spread over fewer than ten atoms.", "run_times": ["r²SCAN and HSE06 on the channel in our DFT code, 2 runs (3 to 12 atoms): 17 to 235 s each on 16 vCPUs (AMD EPYC, Intel Xeon).", "melt, quench and vibrations of the glass with PET-MAD, 6 runs (125 atoms): 2,142 to 2,286 s each on 4 vCPUs (AMD EPYC).", "r²SCAN relaxation of the glass in our DFT code, 6 runs (125 atoms): 135 to 645 s each on 16 vCPUs (AMD EPYC, Intel Xeon).", "levels of the glass in our DFT code, once with HSE06 and twice with dielectric-dependent PBE0, 6 runs (125 atoms): 434 to 827 s each on 16 vCPUs (AMD EPYC).", "melt and quench of the film with PET-MAD, 16 runs (182 atoms): 2,116 to 4,493 s each on 4 vCPUs (AMD EPYC).", "relaxation of the sheet on the film with PET-MAD and D3, 16 runs (218 atoms): 490 to 1,117 s each on 4 vCPUs (AMD EPYC).", "r²SCAN+rVV10 relaxation of the stack in our DFT code, 15 runs (218 atoms): 106 to 321 s each on 16 vCPUs (AMD EPYC, Intel Xeon).", "r²SCAN+rVV10 relaxation of the stack in our DFT code, with no result as it stopped with an error, 2 runs: 281 to 471 s each on 16 vCPUs (AMD EPYC, Intel Xeon)."]}